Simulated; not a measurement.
{"formula": "NaSmTiO4", "space_group": "P4/nmm", "property": "infrared spectrum", "method": {"name": "r²SCAN, from the harmonic vibrations at Γ and the Born charges", "program": "our DFT code", "known_error": "In our tests of r²SCAN on 200 measured infrared and Raman lines of 41 crystals, half of the frequencies were within 1.6% and nine in ten within 7%, soft ones worst, but no intensity was compared with a measurement; none of those tests used our PAW files with 4f in the core."}, "notes": ["By symmetry, the optical modes are 6A1g + B1g + 7Eg, seen in Raman spectra alone; 5A2u + 6Eu, seen in infrared spectra alone; and B2u, seen in neither.", "Only a few kinds of bond are examined in naming a mode's motion, so it may also stretch others.", "The lines are at their harmonic, transverse frequencies. Stability away from Γ wasn't calculated. Intensities are areas, averaged over directions and for a mole of the formula as it's written. A relative one has the largest as 100, and is null where symmetry forbids the line. Brackets give the direction of the field that is absorbed. Only the main shares of the kinetic energy are given.", "The remaining notes are on the crystal's structure and ground state.", "Sm is calculated as trivalent, with its 4f electrons held in the core, so their moment and levels are left out. Its PAW file is pslibrary's, regenerated with an added f projector that was set by agreement with VASP.", "Sm's empty 4f level may really lie below the conduction band, and narrow the gap.", "The gap in r²SCAN is usually too narrow, unless a real 4f level lies inside it."], "structure": {"origin_choice": 2, "cell": {"a": 3.703, "c": 12.916}, "sites": [["Na", "2c", 0.25, 0.25, 0.0824], ["Sm", "2c", 0.25, 0.25, 0.3927], ["Ti", "2c", 0.25, 0.25, 0.7698], ["O", "2c", 0.25, 0.25, 0.5687], ["O", "2c", 0.25, 0.25, 0.9053], ["O", "4f", 0.75, 0.25, 0.2687]], "relaxed_in": "r²SCAN", "starting_structure": "a calculated one from the Materials Project"}, "values": {"infrared_active_lines": 11, "strongest_line_cm-1": 331, "its_intensity_km_per_mol": 2429, "total_intensity_km_per_mol": 7235, "highest_polar_longitudinal_frequency_cm-1": 908, "lines": [{"frequency_cm-1": 59, "symmetry": "Eg", "relative_intensity": null, "raman_active": true, "kinetic_energy": "Sm 79%"}, {"frequency_cm-1": 84, "symmetry": "Eu (⊥ c)", "relative_intensity": 0, "raman_active": false, "kinetic_energy": "Na 75%, Sm 21%"}, {"frequency_cm-1": 118, "symmetry": "Eg", "relative_intensity": null, "raman_active": true, "kinetic_energy": "Na 87%"}, {"frequency_cm-1": 119, "symmetry": "Eu (⊥ c)", "relative_intensity": 36, "raman_active": false, "kinetic_energy": "O 59%, Sm 17%, Na 16%"}, {"frequency_cm-1": 144, "symmetry": "Eg", "relative_intensity": null, "raman_active": true, "kinetic_energy": "O 47%, Ti 33%"}, {"frequency_cm-1": 148, "symmetry": "A1g", "relative_intensity": null, "raman_active": true, "kinetic_energy": "Ti 36%, Sm 34%, O 29%"}, {"frequency_cm-1": 151, "symmetry": "A2u (∥ c)", "relative_intensity": 3, "raman_active": false, "kinetic_energy": "Na 55%, Sm 22%"}, {"frequency_cm-1": 173, "symmetry": "Eu (⊥ c)", "relative_intensity": 8, "raman_active": false, "kinetic_energy": "O 82%"}, {"frequency_cm-1": 221, "symmetry": "A1g", "relative_intensity": null, "raman_active": true, "kinetic_energy": "Na 86%"}, {"frequency_cm-1": 228, "symmetry": "A2u (∥ c)", "relative_intensity": 9, "raman_active": false, "kinetic_energy": "Na 30%, O 27%, Ti 27%"}, {"frequency_cm-1": 237, "symmetry": "Eg", "relative_intensity": null, "raman_active": true, "kinetic_energy": "O 99%"}, {"frequency_cm-1": 244, "symmetry": "A1g", "relative_intensity": null, "raman_active": true, "kinetic_energy": "Sm 51%, Ti 26%"}, {"frequency_cm-1": 249, "symmetry": "Eu (⊥ c)", "relative_intensity": 0, "raman_active": false, "kinetic_energy": "O 70%, Ti 25%"}, {"frequency_cm-1": 282, "symmetry": "Eg", "relative_intensity": null, "raman_active": true, "kinetic_energy": "O 73%, Ti 22%"}, {"frequency_cm-1": 310, "symmetry": "B1g", "relative_intensity": null, "raman_active": true, "kinetic_energy": "O 100%"}, {"frequency_cm-1": 311, "symmetry": "B2u", "relative_intensity": null, "raman_active": false, "kinetic_energy": "O 100%"}, {"frequency_cm-1": 331, "symmetry": "Eu (⊥ c)", "relative_intensity": 100, "raman_active": false, "kinetic_energy": "O 70%, Ti 28%"}, {"frequency_cm-1": 334, "symmetry": "Eg", "relative_intensity": null, "raman_active": true, "kinetic_energy": "O 74%, Ti 24%"}, {"frequency_cm-1": 463, "symmetry": "A1g", "relative_intensity": null, "raman_active": true, "kinetic_energy": "O 99%"}, {"frequency_cm-1": 479, "symmetry": "A2u (∥ c)", "relative_intensity": 31, "raman_active": false, "kinetic_energy": "O 67%, Ti 20%"}, {"frequency_cm-1": 535, "symmetry": "A1g", "relative_intensity": null, "raman_active": true, "kinetic_energy": "O 88%"}, {"frequency_cm-1": 554, "symmetry": "A2u (∥ c)", "relative_intensity": 4, "raman_active": false, "kinetic_energy": "O 95%"}, {"frequency_cm-1": 646, "symmetry": "Eu (⊥ c)", "relative_intensity": 76, "raman_active": false, "kinetic_energy": "O 94%", "motion": "stretches Ti–O"}, {"frequency_cm-1": 646, "symmetry": "Eg", "relative_intensity": null, "raman_active": true, "kinetic_energy": "O 94%", "motion": "stretches Ti–O"}, {"frequency_cm-1": 826, "symmetry": "A2u (∥ c)", "relative_intensity": 30, "raman_active": false, "kinetic_energy": "O 77%, Ti 21%", "motion": "stretches Ti–O"}, {"frequency_cm-1": 901, "symmetry": "A1g", "relative_intensity": null, "raman_active": true, "kinetic_energy": "O 74%, Ti 26%", "motion": "stretches Ti–O"}]}, "ground_state": {"method": "r²SCAN", "program": "our DFT code", "energy_above_hull_meV_per_atom": 9, "magnetic_order_without_4f_moments": "none"}, "notes_on_the_results": {"notes": ["The Born charges, as means over directions and each element's atoms, are 1.22 for Na, 3.55 for Sm, 4.96 for Ti and −2.43 for O. A line's dipole needn't follow from the mean Born charges, since their principal values run from −4.55 to −1.19 for O."]}, "run_times": {"this_property": ["Our DFT code, r²SCAN DFPT Γ-point phonons, permittivity and Born charges with their ground state (14 atoms, 50 k-points, 144-point k-mesh for the field's response in a reduced basis, 288-point k-mesh for the sum of the electric susceptibility): 2.8 min on 16 vCPUs (AMD EPYC)."]}}